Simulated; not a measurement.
{"material": "amorphous Al₀.₆Si₀.₄O₁.₇ on GaN", "family": "amorphous insulators on GaN and silicon carbide", "design": {"channel": "GaN", "host": "Al", "guest": "Si", "share": 0.4, "nitrogen": 0}, "what": "one cell of amorphous Al₀.₆Si₀.₄O₁.₇", "formula": "Al26O73Si17", "method": "Quenched from the melt with the learned potential PET-MAD, which also gave the vibrations, and relaxed with its cell in r²SCAN (our DFT code). The gap with vibrations is from one snapshot, so its difference from the gap at rest is noisy. A gap is at Γ. It passes over one filled level for every 20 anions, and up to as many empty ones that are spread over fewer than ten atoms. The optical permittivity is from r²SCAN in VASP.", "check_against_measurements": {"summary": "Barriers for holes were compared with 18 photoemission values from three groups, mostly of simple oxides on GaN. A change of insulator within one group's values was 0.63 eV off, against 1.03 eV for predicting no change, but among the metal oxides alone it was hardly better than predicting no change. Barriers for electrons failed the same check (1.6 eV off, no better than no change), and oxynitrides, the interface's own dipole and the other properties are unchecked.", "properties": {"barrier for holes": {"bar": "missed, with an error in a change of 0.63 eV, where 0.5 was allowed and predicting no change gives 1.03", "least_change_taken_as_resolved": "0.65 eV"}}, "failed": {"barrier for electrons": "an error in a change of 1.63 eV, against a bar of 0.50 and 1.60 for predicting no change"}}, "known_limit": "Against 12 measured cases on GaN and SiC, ten of this method's conduction edges were within about 0.8 eV, as often high as low. MgO's was about 3 eV too low, and that of an oxide of Al and Ti 1.5 eV too high. So a change in the barrier for electrons between insulators was no better than predicting none.", "caveats": ["By our own rule, a cell is partly crystallised if its cations' strongest Bragg peak is over half a perfect crystal's. Glassy ones have 0.15 to 0.4 of it, and some lie between.", "The hybrid's gaps of these glasses can miss those of real films by about 2 eV either way. Silica's is 9.9 eV against a measured 8.9 (Afanas'ev and Stesmans, 2000), and MgO's barriers on GaN are 2.3 eV for holes and 0.1 for electrons, against a measured 1.2 and 2.8 (Supardan and colleagues, 2019)."], "quench_ps": 14.1, "partly_crystallised": false, "density_g_cm3": 2.431, "optical_permittivity_zz": 2.325, "gap_ev": {"r2scan": 4.564, "hse06": 5.659, "dielectric_dependent_pbe0": 8.269, "dielectric_dependent_pbe0_with_vibrations": 7.881}, "cations": {"Al": {"anions_around": 4.154, "median_bond_angstrom": 1.777}, "Si": {"anions_around": 4.0, "median_bond_angstrom": 1.615}}, "largest_force_left_ev_angstrom": 0.048, "structure_from_learned_potential": {"lattice_angstrom": [[11.684, 0.0, 0.0], [0.0, 11.684, 0.0], [0.0, 0.0, 11.684]], "sites_fractional": [["O", 0.4126, 0.7819, 0.0888], ["O", 0.0151, 0.1085, 0.7729], ["O", 0.0263, 0.9696, 0.0886], ["O", 0.5939, 0.3012, 0.0518], ["Al", 0.2733, 0.2811, 0.6086], ["O", 0.804, 0.1305, 0.7197], ["O", 0.2283, 0.0712, 0.9352], ["Al", 0.047, 0.4204, 0.1815], ["Si", 0.1022, 0.0696, 0.6728], ["Al", 0.6837, 0.9328, 0.4844], ["O", 0.378, 0.2425, 0.1133], ["Al", 0.1028, 0.0235, 0.4354], ["Al", 0.1461, 0.7756, 0.3584], ["O", 0.425, 0.0337, 0.7415], ["Al", 0.8627, 0.7908, 0.6089], ["O", 0.8522, 0.2577, 0.4171], ["Al", 0.8929, 0.0387, 0.0325], ["Si", 0.9296, 0.6504, 0.2743], ["Al", 0.1452, 0.8343, 0.8006], ["Al", 0.6941, 0.5408, 0.6185], ["O", 0.4359, 0.8271, 0.66], ["O", 0.0704, 0.9146, 0.3308], ["O", 0.8158, 0.8529, 0.7464], ["O", 0.8052, 0.6281, 0.3307], ["Al", 0.7474, 0.9997, 0.7539], ["Si", 0.1247, 0.7019, 0.5971], ["O", 0.5612, 0.2274, 0.6793], ["O", 0.6274, 0.7969, 0.4187], ["O", 0.8219, 0.9448, 0.1485], ["O", 0.3911, 0.1989, 0.5304], ["O", 0.2805, 0.363, 0.9448], ["Al", 0.2935, 0.9976, 0.8284], ["O", 0.9877, 0.156, 0.0094], ["Si", 0.5419, 0.4637, 0.4121], ["Si", 0.4845, 0.9496, 0.6357], ["O", 0.5042, 0.3857, 0.5225], ["Si", 0.381, 0.3577, 0.8539], ["Si", 0.8815, 0.8412, 0.8747], ["O", 0.0668, 0.3608, 0.0361], ["O", 0.1785, 0.9652, 0.7315], ["O", 0.8201, 0.8938, 0.5108], ["O", 0.2498, 0.0211, 0.4572], ["O", 0.6164, 0.1944, 0.465], ["O", 0.2026, 0.7237, 0.7156], ["O", 0.9826, 0.3031, 0.2421], ["Al", 0.7584, 0.0625, 0.2299], ["Si", 0.129, 0.4762, 0.4845], ["O", 0.9564, 0.2779, 0.6348], ["O", 0.9186, 0.2937, 0.8524], ["O", 0.4182, 0.632, 0.7959], ["O", 0.7502, 0.1105, 0.059], ["O", 0.2933, 0.8481, 0.8591], ["Si", 0.3501, 0.8491, 0.192], ["Al", 0.7785, 0.804, 0.1018], ["O", 0.7712, 0.6717, 0.5766], ["O", 0.6293, 0.5584, 0.748], ["Si", 0.9577, 0.2052, 0.3318], ["O", 0.8317, 0.7575, 0.9698], ["O", 0.462, 0.8748, 0.2796], ["O", 0.906, 0.7693, 0.1945], ["O", 0.5188, 0.0839, 0.0498], ["Al", 0.7249, 0.2614, 0.1018], ["Al", 0.8956, 0.3615, 0.531], ["O", 0.9783, 0.5485, 0.1959], ["Al", 0.6402, 0.0198, 0.9908], ["O", 0.038, 0.0117, 0.5678], ["O", 0.2193, 0.3735, 0.5087], ["O", 0.6303, 0.0506, 0.8441], ["O", 0.7684, 0.4245, 0.5702], ["O", 0.4507, 0.2274, 0.8942], ["O", 0.2109, 0.4126, 0.1909], ["O", 0.9017, 0.0838, 0.2757], ["O", 0.7097, 0.2049, 0.2427], ["O", 0.1238, 0.5648, 0.5911], ["Al", 0.5494, 0.7577, 0.0442], ["Al", 0.2899, 0.4773, 0.3015], ["Al", 0.5246, 0.1434, 0.7897], ["Si", 0.4887, 0.2178, 0.0349], ["O", 0.6288, 0.9608, 0.6324], ["O", 0.3921, 0.1268, 0.3188], ["Al", 0.9676, 0.9164, 0.2199], ["Si", 0.5946, 0.8505, 0.2924], ["O", 0.4848, 0.4437, 0.8787], ["Al", 0.2275, 0.3125, 0.0735], ["O", 0.003, 0.7548, 0.6338], ["Al", 0.1253, 0.0769, 0.0406], ["O", 0.1906, 0.7709, 0.4996], ["O", 0.1855, 0.1748, 0.1382], ["O", 0.1878, 0.5443, 0.3776], ["Al", 0.7137, 0.6686, 0.4359], ["Si", 0.3689, 0.0817, 0.4451], ["O", 0.0169, 0.829, 0.8666], ["Al", 0.3201, 0.117, 0.1895], ["O", 0.1958, 0.1664, 0.6528], ["O", 0.0017, 0.4342, 0.4574], ["O", 0.2994, 0.9734, 0.1563], ["O", 0.6037, 0.5722, 0.4799], ["O", 0.0212, 0.695, 0.3643], ["O", 0.841, 0.9742, 0.9066], ["O", 0.4312, 0.4915, 0.3337], ["Si", 0.9183, 0.2053, 0.7426], ["O", 0.6434, 0.8744, 0.0147], ["O", 0.8438, 0.332, 0.0565], ["O", 0.6468, 0.7687, 0.1899], ["Al", 0.7048, 0.2754, 0.3759], ["Si", 0.5314, 0.5718, 0.8446], ["Al", 0.3503, 0.75, 0.7542], ["O", 0.2554, 0.7733, 0.2564], ["O", 0.0702, 0.1614, 0.3922], ["O", 0.6392, 0.4018, 0.3387], ["Si", 0.5264, 0.2525, 0.5507], ["O", 0.5746, 0.6427, 0.957], ["O", 0.4655, 0.996, 0.5054], ["O", 0.3449, 0.3386, 0.7248], ["O", 0.6678, 0.9731, 0.3223], ["Si", 0.9544, 0.2924, 0.9854]]}, "structure_after_r2scan": {"lattice_angstrom": [[11.45, -0.051, 0.032], [-0.051, 11.862, -0.203], [0.032, -0.203, 11.809]], "sites_fractional": [["O", 0.4053, 0.7867, 0.0837], ["O", 0.0139, 0.1085, 0.7701], ["O", 0.03, 0.9672, 0.0868], ["O", 0.5963, 0.2981, 0.0553], ["Al", 0.2715, 0.2804, 0.6128], ["O", 0.7998, 0.1296, 0.7224], ["O", 0.2319, 0.0759, 0.9349], ["Al", 0.0478, 0.4194, 0.1837], ["Si", 0.1014, 0.0681, 0.6696], ["Al", 0.6845, 0.9304, 0.4811], ["O", 0.3788, 0.2418, 0.1161], ["Al", 0.0989, 0.0275, 0.4318], ["Al", 0.1426, 0.782, 0.3567], ["O", 0.425, 0.0374, 0.737], ["Al", 0.8651, 0.7935, 0.6055], ["O", 0.8516, 0.2568, 0.4205], ["Al", 0.8941, 0.0353, 0.0366], ["Si", 0.926, 0.65, 0.2667], ["Al", 0.1468, 0.8374, 0.792], ["Al", 0.6965, 0.5464, 0.6189], ["O", 0.4402, 0.8302, 0.6555], ["O", 0.064, 0.9156, 0.3294], ["O", 0.8156, 0.8565, 0.7427], ["O", 0.799, 0.6327, 0.3251], ["Al", 0.7461, 0.999, 0.7516], ["Si", 0.1301, 0.7042, 0.5917], ["O", 0.5617, 0.2291, 0.6818], ["O", 0.6233, 0.7955, 0.4144], ["O", 0.8242, 0.941, 0.1495], ["O", 0.3903, 0.199, 0.5321], ["O", 0.2864, 0.3625, 0.953], ["Al", 0.2941, 0.0018, 0.8256], ["O", 0.9897, 0.1502, 0.0102], ["Si", 0.5432, 0.4592, 0.4193], ["Si", 0.484, 0.9528, 0.6316], ["O", 0.5058, 0.3843, 0.5281], ["Si", 0.3837, 0.3582, 0.8573], ["Si", 0.8804, 0.8441, 0.8706], ["O", 0.0691, 0.3537, 0.0407], ["O", 0.1781, 0.9677, 0.728], ["O", 0.8214, 0.8891, 0.5075], ["O", 0.2491, 0.0209, 0.4495], ["O", 0.6168, 0.1934, 0.4685], ["O", 0.2102, 0.7294, 0.7072], ["O", 0.9872, 0.3076, 0.2508], ["Al", 0.7578, 0.0597, 0.2309], ["Si", 0.1284, 0.4724, 0.491], ["O", 0.9516, 0.2781, 0.6421], ["O", 0.9179, 0.2879, 0.8599], ["O", 0.4222, 0.6412, 0.7994], ["O", 0.7488, 0.104, 0.0647], ["O", 0.2961, 0.8561, 0.853], ["Si", 0.3454, 0.8542, 0.189], ["Al", 0.7764, 0.8032, 0.0953], ["O", 0.773, 0.6741, 0.5736], ["O", 0.6336, 0.5668, 0.749], ["Si", 0.9593, 0.2087, 0.3329], ["O", 0.8293, 0.7608, 0.9617], ["O", 0.4593, 0.8768, 0.277], ["O", 0.9057, 0.7632, 0.1845], ["O", 0.5143, 0.0843, 0.043], ["Al", 0.7238, 0.2537, 0.1103], ["Al", 0.8918, 0.3572, 0.539], ["O", 0.9739, 0.5442, 0.1922], ["Al", 0.6385, 0.0174, 0.9885], ["O", 0.0361, 0.0111, 0.5637], ["O", 0.2198, 0.3742, 0.5195], ["O", 0.6283, 0.0478, 0.8439], ["O", 0.7661, 0.426, 0.5767], ["O", 0.4555, 0.2313, 0.8941], ["O", 0.2129, 0.411, 0.1915], ["O", 0.9023, 0.0926, 0.2699], ["O", 0.702, 0.1982, 0.2467], ["O", 0.1248, 0.5695, 0.5905], ["Al", 0.5452, 0.7599, 0.0436], ["Al", 0.2896, 0.471, 0.305], ["Al", 0.5284, 0.145, 0.7889], ["Si", 0.4883, 0.2168, 0.0333], ["O", 0.631, 0.9635, 0.6285], ["O", 0.3967, 0.1282, 0.32], ["Al", 0.9713, 0.9065, 0.211], ["Si", 0.5931, 0.8484, 0.2902], ["O", 0.4864, 0.4495, 0.8745], ["Al", 0.2292, 0.3086, 0.0763], ["O", 0.0082, 0.7609, 0.631], ["Al", 0.1295, 0.0745, 0.0423], ["O", 0.1942, 0.768, 0.4923], ["O", 0.1853, 0.174, 0.1419], ["O", 0.1826, 0.5324, 0.3807], ["Al", 0.7107, 0.6697, 0.4358], ["Si", 0.3704, 0.0831, 0.4436], ["O", 0.0184, 0.833, 0.862], ["Al", 0.3221, 0.1191, 0.1922], ["O", 0.1953, 0.1641, 0.6492], ["O", 0.9985, 0.4301, 0.469], ["O", 0.297, 0.9773, 0.157], ["O", 0.6035, 0.5713, 0.4836], ["O", 0.0198, 0.6966, 0.3556], ["O", 0.8394, 0.974, 0.9088], ["O", 0.4314, 0.4853, 0.3417], ["Si", 0.9162, 0.2043, 0.7461], ["O", 0.6391, 0.8757, 0.0151], ["O", 0.8454, 0.3221, 0.0664], ["O", 0.6437, 0.7688, 0.1844], ["Al", 0.7032, 0.2711, 0.3781], ["Si", 0.5339, 0.5765, 0.8457], ["Al", 0.3575, 0.7555, 0.7521], ["O", 0.2487, 0.7798, 0.2512], ["O", 0.0709, 0.164, 0.3951], ["O", 0.642, 0.3972, 0.3455], ["Si", 0.5274, 0.2533, 0.5551], ["O", 0.5767, 0.643, 0.9614], ["O", 0.4656, 0.9977, 0.5039], ["O", 0.3416, 0.3362, 0.7312], ["O", 0.6701, 0.9686, 0.3235], ["Si", 0.9551, 0.2839, 0.9908]]}, "run_times": ["r²SCAN and HSE06 on the channel's crystal in our DFT code (4 atoms): 11 s on 16 vCPUs (Intel Xeon).", "melt, quench and vibrations of the glass with PET-MAD, 6 runs (116 atoms): 2,317 to 2,415 s each on 4 vCPUs (AMD EPYC).", "r²SCAN relaxation of the glass in our DFT code, 6 runs (116 atoms): 118 to 211 s each on 16 vCPUs (AMD EPYC, Intel Xeon).", "levels of the glass in our DFT code, once with HSE06 and twice with dielectric-dependent PBE0, 6 runs (116 atoms): 167 to 314 s each on 16 vCPUs (AMD EPYC, Intel Xeon).", "melt and quench of the insulator on the channel with PET-MAD, 10 runs (304 atoms): 1,662 to 3,035 s each on 16 vCPUs (AMD EPYC).", "r²SCAN relaxation of the stack in our DFT code, 10 runs (394 atoms): 287 to 1,329 s each on 16 vCPUs (AMD EPYC, Intel Xeon)."]}